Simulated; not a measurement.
{"fragment": "P", "formula": "P", "face": "Ir(111)", "about": "Part of a network of reactions for the thermal atomic layer deposition of Ir on itself. The slab was cut from the crystal at rev-vdW-DF2's lattice (a = 3.859 Å), and is 11.1 Å thick, with its lowest 67% of atoms held. In rev-vdW-DF2's tests of this slab with Cl, CO and an adatom, a finer k-mesh than the energies' moved an energy of adsorption by up to 0.02 eV (1.0%), a wider cell (where the site was the same) by 0.05 eV (2.3%), and more held layers by 0.06 eV (2.9%), where the percentages are of those energies' mean size.", "method": "Plane-wave PAW DFT. rev-vdW-DF2 made the structures and vibrations, from starts that learned potentials proposed, and r²SCAN+rVV10, optB88-vdW and RPBE are single points on those structures. optB88-vdW is close kin to rev-vdW-DF2, so their agreement shows little, and RPBE has no dispersion, so it binds large fragments too weakly. A star marks what is adsorbed. Each fragment is alone in its cell on a clean face, where a film that grows is crowded and rough. Energies are electronic, with no zero-point energy unless they say so. The slab is Ir96, with its lowest 64 atoms held, in a cell of 1.03 nm² by 25 Å, with a dipole correction. Its k-mesh is 2×2 shifted for structures and 3×3 shifted for energies, which are extrapolated from a Gaussian smearing of 0.2 eV. Each energy had a search for lower electronic states. rev-vdW-DF2's also tested for a magnet, and the other methods have spin only where it found one. Free molecules and solids were relaxed in rev-vdW-DF2 too, in cells and meshes of their own, and each method has one cutoff for them and the slab. Atoms count as bonded within 1.22 times the sum of their covalent radii plus 0.1 Å, and hollows of different stacking aren't told apart. Wavenumbers are with the slab held still, so by the reduced mass the stretch of a bond to one of its atoms is too low, by up to about half where that atom is much the lighter.", "search": "The learned potential PET-MAD relaxed 32 starts, which were made by docking it at random sites. Another learned potential relaxed 48 more starts. DFT relaxed 2 of the proposed structures.", "known_errors": ["Against 9 binding energies of H, O and small molecules on Ru, Rh and Ir, derived from measurements, the mean absolute error was 0.33 eV (29% of the mean size) in rev-vdW-DF2, 0.49 (43%) in r²SCAN+rVV10, 0.33 (29%) in optB88-vdW and 0.29 (25%) in RPBE. In rev-vdW-DF2, all of them were too strong. RPBE's error is mostly that of NH₃ and two alkanes, which it binds too weakly or not at all. In rev-vdW-DF2, 7 differences between them of over 0.2 eV (0.61 on average) were 25% off, and 100% had the right sign. So rev-vdW-DF2 missed our pass mark (0.2 eV and 25%, with differences under 50% off and 85% right in sign). Trends between faces are barely tested. No measured case had a halogen, a precursor or a large ligand, or was on Mo or a compound.", "No measured case had B, Si, P, a bare cluster or a C–C scission, and the error in an energy of formation grows with each atom.", "A random 75 early fragments were searched again, about three times as hard and from another seed. In rev-vdW-DF2 that found a state over 0.1 eV lower (3% of a mean formation energy) in 6 of them, by at most 0.8 eV. The larger ones among them had had about 50 to 65 starts on PET-MAD, where later ones have 112."], "formation_energy_eV": {"reaction": "PH3(g) → P* + 1.5 H2(g)", "rev-vdW-DF2": -2.37, "r²SCAN+rVV10": -2.56, "optB88-vdW": -2.27, "RPBE": -1.91, "range": "0.65 eV, 29% of their mean size (0.29 eV without RPBE)", "signs": "agree"}, "in_rev-vdW-DF2": {"bonded": "P to 3 Ir", "bonds_to_the_slab_Å": {"P1–Ir(s)": [2.3, 2.31, 2.31]}, "bader_charge_e": 0.22, "work_function_eV": {"clean": 5.75, "with_it": 5.65}, "d_band_centre_of_the_bonded_atoms_when_clean_eV": -2.13, "largest_move_of_a_slab_atom_Å": 0.12, "wavenumbers_cm-1": "236 241 372", "poses_and_their_eV_above_it_on_the_structures_mesh": [["P to 3 Ir", 0.0], ["P to 3 Ir", 0.03]], "structure_Å": "P1 0.00 0.00 1.69; Ir(s) -1.44 -0.81 0.08; Ir(s) 1.42 -0.82 0.08; Ir(s) -0.02 1.65 0.08"}, "run_times": ["a search for a fragment's poses with the learned potential PET-MAD (97 atoms): 83 s on 16 vCPUs (AMD EPYC).", "relaxations with a learned potential, and not DFT (97 atoms): 4 s on one shared H100.", "rev-vdW-DF2 relaxation of a slab, 3 runs (96 to 97 atoms): 58 to 115 s each on 16 vCPUs (AMD EPYC).", "rev-vdW-DF2 single point on a slab, with a search for lower electronic states, 3 runs (96 to 97 atoms): 31 to 721 s each on 16 vCPUs (AMD EPYC).", "r²SCAN+rVV10 single point on a slab, with a search for lower electronic states, 2 runs (96 to 97 atoms): 200 to 409 s each on 16 vCPUs (AMD EPYC, Intel Xeon).", "optB88-vdW single point on a slab, with a search for lower electronic states, 2 runs (96 to 97 atoms): 49 to 95 s each on 16 vCPUs (AMD EPYC).", "RPBE single point on a slab, with a search for lower electronic states, 2 runs (96 to 97 atoms): 59 to 64 s each on 16 vCPUs (AMD EPYC).", "rev-vdW-DF2 force constants of an adsorbate by finite differences in the DFT code (97 atoms): 177 s on 16 vCPUs (AMD EPYC)."]}